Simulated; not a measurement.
{"formula": "Pb7Br2F12", "space_group": "P-6", "property": "large polarons", "method": {"name": "r²SCAN, by Fröhlich's model and Feynman's solution of it, from the band masses, the Born charges and the vibrations at Γ", "program": "dft", "known_error": "In our tests on six simple semiconductors and halides, the electrons' coupling lay within 20% of the value that follows from measurements in five (listed by Devreese, arXiv:cond-mat/0004497) and was half of it in CuCl (whose measured phonon we took from memory), and holes, edges of d or f bands and compounds of Pb, Bi or Po weren't tested."}, "notes": ["Spin–orbit coupling is left out. Where an edge is made of the levels of Pb or Br, other than s levels, it can change that carrier's mass severalfold, and the other values change with the mass.", "Masses are in electron masses, at the polar phonons' energy from each band edge, and α is the Fröhlich coupling. The model leaves out short-range forces, which can trap a carrier whatever its α.", "The remaining notes are on the crystal's structure and ground state.", "Without spin–orbit coupling, the gap in r²SCAN of a halide of Tl or Pb is typically about 10% too narrow.", "With spin–orbit coupling a gap in r²SCAN is usually too narrow, so it needn't be nearer the real one than the gap without."], "caution": "Some of these results are doubtful; see the notes after them.", "structure": {"cell": {"a": 10.349, "c": 4.011}, "sites": [["Pb", "1a", 0, 0, 0], ["Pb", "3j", 0.4099, 0.0993, 0], ["Pb", "3k", 0.1062, 0.7133, 0.5], ["Br", "1c", "1/3", "2/3", 0], ["Br", "1f", "2/3", "1/3", 0.5], ["F", "3j", 0.1165, 0.276, 0], ["F", "3j", 0.4337, 0.3852, 0], ["F", "3k", 0.0402, 0.4247, 0.5], ["F", "3k", 0.2049, 0.1267, 0.5]], "relaxed_in": "r²SCAN", "starting_structure": "a measured one from the Crystallography Open Database"}, "values": {"electron_frohlich_coupling": null, "electron_polaron_binding_meV": null, "electron_polaron_mass_m_e": null, "hole_frohlich_coupling": null, "hole_polaron_binding_meV": null, "hole_polaron_mass_m_e": null, "mean_longitudinal_polar_phonon_meV": null}, "ground_state": {"method": "r²SCAN", "program": "dft", "energy_above_hull_meV_per_atom": 0, "magnetic_order": "none"}, "notes_on_the_results": {"notes": ["A vibration at Γ is imaginary, at 48i cm⁻¹, so the crystal would distort. That vibration's kinetic energy is 76% Pb and 23% F.", "ε∞ is 3.86. What follows is for the undistorted crystal, and leaves out any vibration that stays imaginary with the long wave's own field. By the others, 1/ε∞ − 1/ε₀, as a mean over directions, is 0.239. The longitudinal polar modes that screen most lie between 16 and 43 meV. Of all this, only ε∞ counts as a value.", "Electrons, at M: the conductivity mass is 1.0, and α uses ⟨√m⟩² = 1.1. Summed over the polar modes, α is 5.29, and with a mean phonon of 33 meV the length √(ħ/2mω) is 10.3 Å. The polaron is bound by 187 meV, and its mass is 5.8. With the band's anisotropy, the coupling is taken to add to the polaron's mass as α = 5.68 would in a round band. By direction and band, the masses run from about 0.75 to 2.3 or more, so one mass stands for them only roughly. The polaron's mass is unsure, since at so strong a coupling it rises steeply with any error in α, and the carrier may trap itself. Another valley at A, 0.09 eV further from the gap, is left out. None of these numbers for the electrons counts as a value, since the crystal would distort.", "Holes, at A: the conductivity mass is 4.4, and α uses ⟨√m⟩² = 5.2. Summed over the polar modes, α is 11.45, and with a mean phonon of 33 meV the length √(ħ/2mω) is 4.8 Å. The polaron is bound by 546 meV, and its mass is 1600. By direction and band, the masses run from about 2.8 to 10 or more, so one mass stands for them only roughly. The polaron's binding and mass are unsure, since so strongly coupled a carrier may well trap itself and hop, which a large polaron's model doesn't describe. None of these numbers for the holes counts as a value, since the crystal would distort, and since in r²SCAN another valley at K, or a flat stretch of the band, lies within 0.05 eV of their edge, and the model leaves that out."]}, "run_times": {"this_property": ["r²SCAN DFPT Γ-point phonons, permittivity and Born charges with their ground state (21 atoms, 54 k-points, further k-points of its own for the field's response): 79 s on 16 vCPUs (AMD EPYC).", "r²SCAN single point with band energies, 2 runs (21 atoms, 54 k-points): 16 s (bands at 49 k-points) and 22 s (bands at 91 k-points) on 16 vCPUs (AMD EPYC).", "r²SCAN single point with band energies, 5 runs (21 atoms, 54 k-points): from 17 s (bands at 3 k-points) to 34 s (bands at 19 k-points) on 4 vCPUs (AMD EPYC), summing to 2.3 min.", "Together these used 40 vCPU-minutes."]}}